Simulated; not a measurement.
{"material": "amorphous SiO₂/largely crystalline HfO₂ with an oxide layer of 75% Zr and 25% Ca", "family": "dipole layers between amorphous silica and largely crystalline hafnia", "design": {"dopant": "Zr", "codopant": "Ca", "share": 25}, "added_cations_1e14_per_cm2": {"Ca": 1.81, "Zr": 5.44}, "method": "Learned potentials made this structure. NEP89 quenched the two films, and PET-MAD relaxed them, and then, with every mass set to 25 u, melted the middle of the stack at 5000 K, held it at 3200 K for 4.5 ps, cooled it to 1400 K in 9 ps and then to 100 K, and relaxed it. r²SCAN at 500 eV (PAW, Γ point, dipole correction) then relaxed it for up to 12 steps, towards 0.12 eV/Å. Atoms tagged 0 stayed where the potentials put them, and those tagged 2 moved as one body. The undoped stacks' and crystalline oxides' values were calculated beforehand in the DFT code, with the same PAW files. A threshold shift is the vacuum step of a blank, which is the same stack with a layer of HfO₂, less this stack's.", "check_against_measurements": "This method missed its check: for six elements, differences between mean shifts were 0.32 V off, where 0.25 was allowed and predicting no change gives 0.44. That supports a large change's direction, and not its size. The other quantities are unchecked. No measured shift was compared for Ca. No measured shift was compared for Zr.", "limits": "There is no silicon channel, gate metal or fixed charge, and the layer was put at the interface by hand. The potentials have no explicit long-range electrostatics. PET-MAD's energies favour large dipoles more than r²SCAN's do, so it probably exaggerates differences between layers. The slab's free faces can set its gap. The melt's height is fixed by an assumed volume for each oxide, which the added thickness mostly repeats.", "note": "This is one small glass. Its step scatters from glass to glass by 0.6 to 1.2 V, depending on the layer, so only the mean of many is a prediction. A state's shares are as the DFT code divides it among the atoms, and another division would give other shares.", "zero_of_the_shifts": "The blank only adds HfO₂ to HfO₂, which should shift nothing, yet its vacuum step lies 0.26 ± 0.05 V from that of the stack with no layer, for an unknown cause. So the zero of these shifts is unsure by about that much, and those from the blank were mostly more negative than the measured ones.", "threshold_shift_of_all_cells_V": {"mean": -0.308, "standard_error": 0.065, "cells": 126, "mean_from_the_stack_with_no_layer": -0.053}, "r2SCAN": {"vacuum_step_hafnia_less_silica_eV": -0.638, "slab_gap_eV": 3.991, "highest_filled_state_shares": {"O": 0.94, "Si": 0.0, "Hf": 0.04, "Zr": 0.01, "Ca": 0.01}, "lowest_empty_state_shares": {"O": 0.4, "Si": 0.01, "Hf": 0.23, "Zr": 0.36, "Ca": 0.01}, "threshold_shift_V": -0.946, "largest_force_left_eV_per_angstrom": 0.071, "dopants": {"Ca": {"effective_coordination_number": 4.56, "oxygen_bond_angstrom": 2.256, "share_of_its_oxygens_on_Si": 0.5, "share_of_its_oxygens_on_Hf": 0.5}, "Zr": {"effective_coordination_number": 4.57, "oxygen_bond_angstrom": 2.027, "share_of_its_oxygens_on_Si": 0.35, "share_of_its_oxygens_on_Hf": 0.52}}, "Si_O_Si_bridges": 43, "oxygens_on_one_Si": 10, "O_O_bonds": 0}, "structure_from_the_learned_potentials": {"cell_angstrom": [10.5, 10.5, 29.0], "elements": "O O Si O O O O Si O O O Si O O O Si O Si Si O O O O O O O Si O Si Si O O O Si O O Si O Si O Si O O O O Si O O Si O Si O O O O Si O O Si O O Si Si O O Si Si O Si Si O O O Hf O Hf O Hf Hf Hf Hf Hf O O O O O Hf O O O O O O O Hf O Hf O Hf O Hf O O Hf O Hf O Hf O O O Hf O O O O Hf O O O O O Hf O Hf Hf O O O Hf O Hf O O O O Hf O Hf O O O O Zr O O O O O Ca O O Zr O O Ca O Zr Zr Zr O O Zr O O", "tags": "0111011001111001111101001101100101010000011001100000110001111011000011011112221212222212111212112221222111221211112221221212112112111111222221211111111111111111111111", "positions_angstrom": [[8.967, 6.445, 8.268], [9.039, 0.137, 13.83], [1.857, 4.864, 11.784], [4.971, 6.731, 9.844], [9.405, 0.626, 8.154], [8.438, 6.206, 12.523], [9.244, 4.777, 10.401], [9.169, 3.607, 6.399], [5.308, 5.463, 5.44], [2.15, 4.202, 13.238], [9.563, 8.625, 12.142], [8.205, 7.72, 11.963], [4.474, 7.873, 11.976], [7.286, 8.563, 8.031], [1.901, 3.538, 7.681], [9.777, 10.219, 12.411], [7.253, 0.646, 9.536], [2.074, 4.369, 9.051], [8.792, 0.094, 9.548], [3.204, 9.408, 9.92], [4.008, 9.13, 7.52], [3.681, 4.628, 9.134], [6.119, 5.39, 7.873], [0.86, 5.498, 8.941], [5.515, 10.156, 11.126], [0.12, 1.079, 16.502], [3.455, 10.267, 8.516], [5.126, 5.021, 11.864], [4.126, 9.34, 11.291], [6.698, 5.622, 6.321], [3.082, 10.198, 5.358], [9.298, 0.512, 11.053], [2.336, 0.606, 7.692], [1.818, 8.105, 15.546], [7.866, 4.524, 5.974], [7.039, 3.465, 12.7], [9.377, 0.523, 6.527], [7.292, 7.122, 5.965], [1.704, 3.716, 6.078], [3.676, 7.601, 5.225], [1.979, 0.696, 6.097], [0.815, 0.175, 12.619], [7.123, 8.454, 12.893], [3.804, 6.419, 7.405], [4.608, 0.813, 9.039], [2.14, 10.258, 13.44], [5.559, 2.4, 10.851], [8.884, 2.026, 6.074], [8.414, 7.812, 8.942], [9.402, 3.874, 7.984], [4.685, 5.792, 8.596], [0.396, 0.261, 5.949], [1.757, 3.782, 10.563], [0.464, 5.685, 12.136], [2.661, 4.949, 5.515], [9.754, 5.168, 8.889], [0.123, 4.007, 5.716], [9.65, 3.947, 13.18], [5.56, 3.413, 12.18], [2.828, 6.061, 11.361], [7.774, 7.466, 10.413], [7.172, 8.71, 6.397], [9.41, 5.025, 11.994], [3.336, 10.157, 12.409], [8.358, 9.813, 6.028], [4.127, 9.036, 5.904], [3.829, 6.07, 5.822], [2.122, 2.226, 5.521], [4.417, 6.368, 11.33], [5.772, 0.948, 10.16], [5.762, 9.239, 5.731], [9.365, 9.045, 9.361], [7.951, 6.062, 17.668], [7.251, 2.788, 17.475], [7.476, 3.868, 15.74], [3.883, 9.366, 22.24], [0.382, 5.485, 23.72], [2.13, 1.53, 23.344], [3.807, 8.163, 18.69], [7.379, 4.122, 22.25], [5.598, 5.652, 19.587], [2.132, 6.782, 23.348], [9.121, 5.532, 21.769], [7.383, 7.93, 23.775], [9.119, 0.281, 21.757], [0.381, 7.928, 23.771], [5.647, 7.337, 18.191], [0.381, 4.119, 22.246], [7.331, 9.611, 19.987], [3.872, 9.654, 20.163], [7.365, 4.304, 20.167], [5.634, 8.252, 21.96], [7.892, 1.249, 16.203], [2.13, 5.531, 21.765], [0.336, 4.788, 20.093], [0.465, 8.605, 18.392], [7.378, 2.677, 23.773], [7.38, 9.368, 22.241], [9.128, 3.006, 21.957], [8.938, 5.373, 19.557], [9.13, 8.252, 21.957], [0.38, 9.367, 22.242], [7.375, 0.235, 23.715], [2.297, 9.923, 18.156], [7.595, 8.047, 18.509], [0.405, 9.678, 20.131], [9.127, 1.531, 23.343], [5.629, 3.005, 21.959], [2.151, 0.629, 19.738], [5.632, 5.534, 21.767], [1.025, 3.612, 15.592], [9.184, 3.578, 18.012], [3.923, 0.155, 16.573], [7.443, 1.568, 19.23], [3.882, 0.232, 23.714], [2.132, 3.002, 21.954], [0.381, 2.675, 23.766], [9.08, 0.508, 19.695], [5.628, 0.282, 21.755], [3.881, 7.926, 23.771], [6.012, 6.788, 15.067], [2.131, 8.252, 21.956], [3.968, 6.877, 20.183], [5.632, 6.781, 23.353], [5.099, 9.763, 18.002], [3.982, 3.349, 17.918], [5.629, 1.528, 23.344], [9.137, 9.776, 18.086], [3.827, 1.687, 19.506], [0.373, 0.234, 23.713], [5.56, 0.55, 19.476], [3.732, 5.544, 18.038], [2.325, 5.433, 19.626], [0.475, 8.639, 16.322], [9.581, 7.337, 18.98], [0.348, 1.564, 19.271], [7.378, 5.485, 23.731], [9.13, 6.782, 23.352], [3.878, 2.674, 23.773], [3.881, 4.118, 22.247], [2.128, 0.279, 21.761], [5.887, 4.155, 18.096], [3.881, 5.484, 23.722], [3.978, 4.248, 20.141], [7.7, 5.805, 15.771], [9.524, 6.12, 15.165], [7.328, 6.81, 20.026], [3.232, 8.42, 16.368], [2.59, 0.784, 14.604], [1.86, 6.51, 15.229], [8.194, 2.42, 14.088], [1.987, 3.734, 18.402], [4.462, 2.822, 13.248], [6.388, 8.7, 14.699], [1.836, 8.822, 14.108], [1.859, 7.261, 18.737], [4.068, 6.128, 15.967], [7.784, 8.642, 16.127], [3.036, 2.84, 14.645], [0.513, 5.116, 14.446], [9.216, 10.342, 15.962], [2.918, 1.893, 16.782], [5.405, 1.68, 17.523], [0.473, 2.787, 17.473], [4.064, 3.935, 15.872], [5.138, 10.158, 15.105]]}, "structure_after_r2SCAN": {"cell_angstrom": [10.5, 10.5, 29.0], "elements": "O O Si O O O O Si O O O Si O O O Si O Si Si O O O O O O O Si O Si Si O O O Si O O Si O Si O Si O O O O Si O O Si O Si O O O O Si O O Si O O Si Si O O Si Si O Si Si O O O Hf O Hf O Hf Hf Hf Hf Hf O O O O O Hf O O O O O O O Hf O Hf O Hf O Hf O O Hf O Hf O Hf O O O Hf O O O O Hf O O O O O Hf O Hf Hf O O O Hf O Hf O O O O Hf O Hf O O O O Zr O O O O O Ca O O Zr O O Ca O Zr Zr Zr O O Zr O O", "tags": "0111011001111001111101001101100101010000011001100000110001111011000011011112221212222212111212112221222111221211112221221212112112111111222221211111111111111111111111", "positions_angstrom": [[8.967, 6.445, 8.268], [9.016, 0.101, 13.762], [1.848, 4.827, 11.762], [4.964, 6.725, 9.846], [9.405, 0.626, 8.154], [8.44, 6.178, 12.509], [9.218, 4.757, 10.378], [9.169, 3.607, 6.399], [5.308, 5.463, 5.44], [2.154, 4.148, 13.194], [9.574, 8.585, 12.112], [8.211, 7.691, 11.949], [4.439, 7.858, 11.968], [7.286, 8.563, 8.031], [1.901, 3.538, 7.681], [9.785, 10.18, 12.377], [7.259, 0.636, 9.531], [2.073, 4.368, 9.046], [8.794, 0.085, 9.538], [3.197, 9.391, 9.9], [4.008, 9.13, 7.52], [3.68, 4.628, 9.125], [6.119, 5.39, 7.873], [0.86, 5.498, 8.941], [5.531, 10.112, 11.088], [0.116, 0.977, 16.419], [3.455, 10.267, 8.516], [5.056, 4.993, 11.86], [4.13, 9.323, 11.263], [6.698, 5.622, 6.321], [3.082, 10.198, 5.358], [9.315, 0.495, 11.034], [2.336, 0.606, 7.692], [1.835, 8.003, 15.398], [7.866, 4.524, 5.974], [6.998, 3.497, 12.676], [9.377, 0.523, 6.527], [7.292, 7.122, 5.965], [1.704, 3.716, 6.078], [3.676, 7.601, 5.225], [1.979, 0.696, 6.097], [0.819, 0.134, 12.599], [7.118, 8.427, 12.854], [3.804, 6.419, 7.405], [4.608, 0.813, 9.039], [2.151, 10.172, 13.38], [5.561, 2.376, 10.837], [8.884, 2.026, 6.074], [8.414, 7.812, 8.942], [9.402, 3.874, 7.984], [4.685, 5.792, 8.596], [0.396, 0.261, 5.949], [1.753, 3.75, 10.537], [0.444, 5.63, 12.112], [2.661, 4.949, 5.515], [9.754, 5.168, 8.889], [0.123, 4.007, 5.716], [9.622, 3.866, 13.115], [5.519, 3.389, 12.164], [2.789, 6.05, 11.332], [7.774, 7.452, 10.401], [7.172, 8.71, 6.397], [9.386, 4.98, 11.97], [3.35, 10.186, 12.349], [8.358, 9.813, 6.028], [4.127, 9.036, 5.904], [3.829, 6.07, 5.822], [2.122, 2.226, 5.521], [4.38, 6.352, 11.32], [5.777, 0.928, 10.152], [5.762, 9.239, 5.731], [9.372, 9.038, 9.347], [7.936, 5.941, 17.554], [7.25, 2.707, 17.402], [7.471, 3.77, 15.658], [3.902, 9.25, 22.099], [0.4, 5.368, 23.579], [2.149, 1.413, 23.202], [3.836, 8.04, 18.558], [7.397, 4.006, 22.109], [5.626, 5.566, 19.463], [2.15, 6.665, 23.207], [9.14, 5.416, 21.627], [7.402, 7.813, 23.634], [9.138, 0.165, 21.616], [0.4, 7.811, 23.63], [5.685, 7.254, 18.089], [0.399, 4.002, 22.104], [7.355, 9.504, 19.857], [3.877, 9.542, 20.026], [7.384, 4.191, 20.015], [5.652, 8.135, 21.818], [7.882, 1.162, 16.127], [2.148, 5.415, 21.624], [0.357, 4.681, 19.96], [0.486, 8.498, 18.241], [7.397, 2.56, 23.632], [7.399, 9.252, 22.099], [9.146, 2.889, 21.815], [8.962, 5.268, 19.424], [9.149, 8.135, 21.815], [0.398, 9.25, 22.1], [7.394, 0.118, 23.573], [2.318, 9.812, 18.01], [7.626, 7.946, 18.4], [0.428, 9.559, 19.986], [9.145, 1.415, 23.201], [5.648, 2.889, 21.818], [2.181, 0.501, 19.613], [5.651, 5.417, 21.625], [1.021, 3.477, 15.491], [9.206, 3.483, 17.906], [3.888, 0.061, 16.484], [7.469, 1.456, 19.121], [3.901, 0.116, 23.572], [2.151, 2.886, 21.812], [0.4, 2.559, 23.624], [9.111, 0.405, 19.572], [5.647, 0.166, 21.614], [3.9, 7.81, 23.629], [5.989, 6.695, 14.972], [2.15, 8.136, 21.815], [3.983, 6.782, 20.07], [5.651, 6.664, 23.212], [5.102, 9.671, 17.878], [3.994, 3.26, 17.84], [5.647, 1.411, 23.202], [9.163, 9.668, 17.967], [3.836, 1.573, 19.397], [0.391, 0.118, 23.572], [5.578, 0.44, 19.354], [3.76, 5.496, 17.923], [2.33, 5.353, 19.497], [0.505, 8.558, 16.167], [9.615, 7.21, 18.8], [0.379, 1.464, 19.168], [7.396, 5.369, 23.589], [9.148, 6.666, 23.211], [3.896, 2.558, 23.631], [3.9, 4.002, 22.106], [2.146, 0.163, 21.619], [5.885, 4.088, 17.963], [3.899, 5.368, 23.581], [3.992, 4.148, 19.989], [7.675, 5.704, 15.666], [9.524, 6.019, 15.123], [7.372, 6.708, 19.912], [3.249, 8.314, 16.208], [2.581, 0.645, 14.594], [1.853, 6.401, 15.127], [8.132, 2.344, 14.012], [2.0, 3.693, 18.248], [4.433, 2.743, 13.2], [6.35, 8.619, 14.656], [1.887, 8.683, 13.938], [1.876, 7.163, 18.602], [4.049, 6.005, 15.835], [7.78, 8.552, 16.042], [2.995, 2.73, 14.601], [0.494, 5.013, 14.4], [9.2, 10.265, 15.878], [2.9, 1.804, 16.714], [5.415, 1.604, 17.438], [0.486, 2.685, 17.391], [4.045, 3.823, 15.791], [5.13, 10.1, 15.02]]}, "run_times": ["melt and quench of 2 cells with the learned potential PET-MAD, 64 runs (166 atoms): 1,982 to 6,646 s each on 4 vCPUs (AMD EPYC, Intel Xeon).", "r²SCAN relaxation, 126 runs (166 atoms): 110 to 870 s each on 16 vCPUs (AMD EPYC, Intel Xeon).", "HSE06 single point, 4 runs (166 atoms): 451 to 991 s each on 16 vCPUs (AMD EPYC, Intel Xeon)."]}